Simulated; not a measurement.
{"case": "O as an interstitial at the interface of CoSi₂(110) on Si(110)", "method": "The results below are calculated by density functional theory, and not measured. Each follows the name of its functional. The learned potential PET-MAD relaxed 208 starting structures. From its lowest, the roomiest holes and displacements of the best, r²SCAN in our DFT code (PAW, 500 eV, Gaussian smearing of 0.1 eV) relaxed 35 to 0.02 eV/Å on a shifted 3×3 k-mesh, and gave the listed sites' values on 6×5. The slab has a dipole correction. Its two ends are held, at the distance that PET-MAD's relaxation or else the clean cell gave, unless r²SCAN's stress across it was over 0.3 GPa and so reset that. HSE06, also in our DFT code, ran on the whole cell at r²SCAN's structures. Its value is its difference from r²SCAN on 4×3, added to r²SCAN's. Taking that on 3×3 instead moves the energies and shifts that are given by up to 0.02 eV. For 4 of HSE06's sites our DFT code warned that a state with a gap or unpaired electrons might lie lower, which wasn't pursued. Band edges are the bulk crystal's in the same functional, placed in the cell by the potential at its atoms. For the lower density, only each region's lowest site, and any undistorted rival of a distorted one, were relaxed again by r²SCAN in a wider cell, with spin where they had it and values on 3×3. The meshes leave a change of under about 0.03 eV between the densities unresolved. A site has spin only where a moment is given. Nothing has spin–orbit coupling.", "check_against_measurements": "This method failed its check against measurements: r²SCAN missed 14 segregation and partition energies at silicides and germanides by 0.46 eV (root mean square), against 0.28 eV for guessing zero, though nearly all of those rest on one study each and about half weren't at equilibrium. Its shifts at the lowest site missed 22 measured changes in the effective barrier, mostly at unknown densities of dopant, by 0.26 eV, against 0.29 eV for guessing no change, and had the right sign for only 11 of the 15 that were 0.1 eV or more. No measurement tested the segregation energy from the semiconductor's interior, which site is lowest, the barriers themselves, or any value in HSE06 or at the lower density.", "numerical_checks": "In 24 cases at contacts, r²SCAN single points in VASP came within 0.08 eV of our DFT code's for one segregation energy each and any shift, and a finer k-mesh moved those by up to 0.04 eV. A longer search found no lower site for that energy but for a form of Se in Si that only a dense sheet can take. A slab thinner by a fifth moved four dopants' energies at one contact by up to 0.07 eV from the semiconductor's interior and 0.13 eV from the metal's.", "limits": "This is one ordered interface at 0 K, with one dopant atom in each cell. It has no steps, dislocations, vacancies, clusters or second phases, which can dominate a real sample, and nothing tests whether so much of the dopant would dissolve.", "interface": "Calculated figures here are r²SCAN's, unless another method is named. CoSi₂ (fluorite type, space group Fm-3m, with a = 5.32 Å before straining) is laid with its (110) face on Si(110), and its [0 0 1] direction along the semiconductor's [0 0 1]. The semiconductor has r²SCAN's own lattice, and the contact is strained to fit it, by +2.4% both along that direction and across it. That leaves it under a mean tension of 4.4 GPa, which a relaxed film lacks. That stress lowers a dopant's energy inside the contact by about 0.14 eV for each 5 Å³ that it adds, and does the opposite for one that shrinks the crystal. The Si ends in a plane of 6 Si. The next plane has 6 Si and 3 Co, and the one over it 6 Si and 3 Co. The bonds from the semiconductor to the contact, up to 1.2 times the sum of the covalent radii, are 3 Si–Si of 2.34 Å and 3 Si–Co of 2.32 Å. The slab has 29 Å of the semiconductor under 15 Å of the contact. The contact's far face is held on the strained crystal's sites, and is bare. Hydrogen closes every bond of the semiconductor's far face. The learned potential PET-MAD searched over where each crystal ends and how the two lie, with single atoms of Co and Si added or removed, and r²SCAN relaxed 7 of its lowest structures. The lowest of those was taken. Short anneals with that potential then found no lower arrangement of the same atoms. The search may have missed a lower structure, and kept only abrupt ones, so any mixing or further reaction of the two crystals is left out. The structure wasn't compared with a measured one.", "definitions": "The segregation energy is that of the cell with O on the lowest site found at the interface, less that with it on the lowest found in one side's interior, both as an interstitial. It is negative where the dopant prefers the interface, which reaches from about 3.9 Å under the boundary to 3.7 Å over it. The boundary is the height at which Si, below, meets CoSi₂. The energies in sites count from that lowest site at the interface. Every cell is neutral and has one dopant, so in an interior too the dopants form a sheet. Its carriers can pass to the other side, 1 to 2 nm away, so that reference isn't a bulk crystal's at a set Fermi level. The shift is the doped cell's barrier for electrons less the clean cell's, from the electrostatic potential at the deep atoms of each side, so that it includes any band bending in the first 1 to 2 nm. The barrier for holes changes by as much the other way. A barrier lies between the Fermi level and a band edge of bulk Si, and is negative where the Fermi level is in that band. O was also tried in place of Co or Si, with DFT only where the potential put that near the lowest. Sites that replace different atoms are compared at the chemical potentials that the crystals Si and CoSi₂ set.", "warnings": ["In r²SCAN the fit leaves CoSi₂ under a mean tension of 4.4 GPa, which can move a misfitting dopant's energy there by tenths of an eV from a relaxed film's.", "Some of these results are doubtful; see the notes after them."], "dopant_density_in_1e14_per_cm2": 1.59, "segregation_energy_eV": {"from the interior of Si": {"r2SCAN": -0.07, "HSE06": -0.06}, "from the interior of CoSi₂": {"r2SCAN": -1.42, "HSE06": -1.32}}, "electron_barrier_shift_eV": {"r2SCAN": -0.01, "HSE06": -0.01}, "lowest_site_at_the_interface": {"relaxed_in": "r2SCAN", "place": "the interface", "sort": "as an interstitial", "height_over_the_boundary_A": -3.8, "neighbours": "2 Si at 1.62 Å"}, "partition_energy_eV": {"inside CoSi₂ less inside Si": {"r2SCAN": 1.35, "HSE06": 1.26}}, "barriers_eV": {"r2SCAN": {"clean": {"for electrons": 0.33, "for holes": 0.45}, "doped": {"for electrons": 0.32, "for holes": 0.46}}, "HSE06": {"clean": {"for electrons": 0.45, "for holes": 0.7}, "doped": {"for electrons": 0.44, "for holes": 0.71}}}, "at_a_lower_density_in_r2SCAN": {"dopant_density_in_1e14_per_cm2": 0.8, "segregation_energy_eV": {"from the interior of Si": -0.08, "from the interior of CoSi₂": -1.32}, "electron_barrier_shift_eV": -0.01, "neighbours_at_the_interface": "2 Si at 1.62 Å"}, "over_all_sorts_of_site_in_r2SCAN": {"lowest_sort": {"at the interface": "as an interstitial", "inside Si": "as an interstitial", "inside CoSi₂": "in place of Co"}, "segregation_energy_eV": {"from the interior of Si": -0.07, "from the interior of CoSi₂": -1.37}, "electron_barrier_shift_eV": -0.01}, "sites": [{"relaxed_in": "r2SCAN", "place": "the interior of Si", "sort": "as an interstitial", "height_over_the_boundary_A": -15.4, "neighbours": "2 Si at 1.61 Å", "counts_as_the_interface": false, "energy_eV": {"r2SCAN": 0.07, "HSE06": 0.06}}, {"relaxed_in": "r2SCAN", "place": "the interface", "sort": "as an interstitial", "height_over_the_boundary_A": -3.8, "neighbours": "2 Si at 1.62 Å", "counts_as_the_interface": true, "energy_eV": {"r2SCAN": 0.0, "HSE06": 0.0}, "electron_barrier_shift_eV": {"r2SCAN": -0.01, "HSE06": -0.01}}, {"relaxed_in": "r2SCAN", "place": "the interface", "sort": "as an interstitial", "height_over_the_boundary_A": -2.0, "neighbours": "2 Si at 1.61 to 1.62 Å", "counts_as_the_interface": true, "energy_eV": {"r2SCAN": 0.13}, "electron_barrier_shift_eV": {"r2SCAN": -0.04}}, {"relaxed_in": "r2SCAN", "place": "the interface", "sort": "as an interstitial", "height_over_the_boundary_A": -1.3, "neighbours": "2 Si at 1.64 to 1.65 Å", "counts_as_the_interface": true, "energy_eV": {"r2SCAN": 0.13}, "electron_barrier_shift_eV": {"r2SCAN": 0.03}}, {"relaxed_in": "r2SCAN", "place": "the interface", "sort": "as an interstitial", "height_over_the_boundary_A": -0.7, "neighbours": "3 Si at 1.72 to 1.84 Å", "counts_as_the_interface": true, "energy_eV": {"r2SCAN": 0.05, "HSE06": -0.08}, "electron_barrier_shift_eV": {"r2SCAN": -0.05, "HSE06": -0.06}}, {"relaxed_in": "r2SCAN", "place": "the interior of CoSi₂", "sort": "as an interstitial", "height_over_the_boundary_A": 8.3, "neighbours": "2 Si at 1.67 Å and 2 Co at 2.01 Å", "counts_as_the_interface": false, "energy_eV": {"r2SCAN": 1.42, "HSE06": 1.32}}, {"relaxed_in": "r2SCAN", "place": "the interior of CoSi₂", "sort": "in place of Co", "height_over_the_boundary_A": 10.1, "neighbours": "3 Si at 1.75 to 1.90 Å", "replaces_atom": 136, "moved_off_that_site_A": 1.1, "counts_as_the_interface": false, "energy_eV": {"r2SCAN": 1.37}}, {"relaxed_in": "r2SCAN", "place": "the interior of CoSi₂", "sort": "in place of Co", "height_over_the_boundary_A": 10.6, "neighbours": "2 Si at 1.72 Å", "replaces_atom": 136, "moved_off_that_site_A": 1.0, "counts_as_the_interface": false, "energy_eV": {"r2SCAN": 1.41}}], "change_in_an_electrons_potential_energy": {"about": "In r²SCAN, with the dopant on that lowest site: the median over the other atoms in slices of 4 Å, against the deep atoms of Si.", "height_over_the_boundary_A": [-30, -26, -21, -17, -13, -10, -6, -2, 2, 6, 10, 15], "eV": [0.0, 0.0, 0.0, 0.0, 0.0, -0.01, -0.01, 0.0, 0.02, 0.02, 0.01, 0.01]}, "structures": {"about": "Cartesian positions in Å, both relaxed in r²SCAN. The doped one has the lowest site at the interface, and began from PET-MAD's relaxed structure. Atoms count from 1.", "cell": [[3.8496, 5.4442, 0.0], [-7.6993, 5.4442, 0.0], [0.0, 0.0, 59.6673]], "boundary_z": 37.56, "held_atoms": [1, 2, 3, 4, 13, 14, 15, 16, 25, 26, 27, 28, 37, 38, 39, 40, 41, 42, 142, 143, 144, 145, 146, 147, 160, 161, 162, 163, 164, 165, 178, 179, 180, 181, 182, 183], "clean": ["Si -1.931 8.171 7.786", "Si -3.855 4.066 7.786", "Si -3.855 5.439 9.695", "Si -1.931 6.798 9.695", "Si -1.931 8.159 11.618", "Si -3.856 4.076 11.617", "Si -3.856 5.435 13.541", "Si -1.931 6.797 13.541", "Si -1.932 8.156 15.465", "Si -3.856 4.073 15.465", "Si -3.857 5.433 17.390", "Si -1.932 6.794 17.390", "Si 1.919 2.726 7.786", "Si -3.856 9.510 7.786", "Si 3.844 5.439 9.695", "Si -5.780 6.798 9.695", "Si 1.919 2.715 11.618", "Si -3.856 9.520 11.617", "Si 3.843 5.435 13.541", "Si -5.781 6.797 13.541", "Si 1.918 2.712 15.465", "Si -3.856 9.518 15.465", "Si 3.842 5.433 17.390", "Si -5.782 6.794 17.390", "Si -1.930 2.726 7.786", "Si -0.006 4.066 7.786", "Si -0.006 5.439 9.695", "Si 1.919 6.798 9.695", "Si -1.931 2.715 11.617", "Si -0.006 4.075 11.617", "Si -0.007 5.435 13.541", "Si 1.918 6.797 13.540", "Si -1.932 2.712 15.465", "Si -0.007 4.073 15.465", "Si -0.007 5.433 17.390", "Si 1.918 6.794 17.390", "H -1.930 7.303 6.570", "H -3.856 4.933 6.570", "H -5.779 7.303 6.570", "H -3.856 10.378 6.570", "H -1.930 1.859 6.569", "H -0.006 4.934 6.570", "Si -1.933 8.154 19.315", "Si -3.857 4.071 19.314", "Si -3.858 5.431 21.239", "Si -1.933 6.792 21.240", "Si -1.933 8.152 23.165", "Si -3.858 4.069 23.162", "Si -3.859 5.429 25.087", "Si -1.934 6.790 25.090", "Si -1.934 8.149 27.016", "Si -3.859 4.066 27.010", "Si -3.859 5.426 28.933", "Si -1.934 6.787 28.943", "Si -1.935 8.147 30.871", "Si -3.859 4.063 30.853", "Si 1.917 2.710 19.315", "Si -3.857 9.515 19.314", "Si 3.841 5.431 21.239", "Si -5.782 6.792 21.240", "Si 1.916 2.708 23.165", "Si -3.858 9.513 23.162", "Si 3.841 5.429 25.087", "Si -5.783 6.790 25.090", "Si 1.915 2.705 27.016", "Si -3.859 9.511 27.010", "Si 3.840 5.426 28.933", "Si -5.784 6.787 28.943", "Si 1.915 2.703 30.871", "Si -3.859 9.507 30.853", "Si -1.933 2.710 19.315", "Si -0.008 4.071 19.314", "Si -0.008 5.431 21.239", "Si 1.917 6.792 21.240", "Si -1.933 2.708 23.165", "Si -0.008 4.069 23.162", "Si -0.009 5.429 25.087", "Si 1.916 6.790 25.090", "Si -1.934 2.705 27.016", "Si -0.009 4.066 27.010", "Si -0.010 5.426 28.933", "Si 1.915 6.787 28.943", "Si -1.935 2.703 30.871", "Si -0.010 4.063 30.853", "Si -3.861 5.427 32.769", "Si -1.935 6.786 32.802", "Si -1.937 8.145 34.738", "Si -3.861 4.051 34.671", "Si -3.864 5.401 36.583", "Si -1.937 6.866 36.732", "Si -3.852 9.702 38.624", "Co -1.927 8.334 38.517", "Si -3.853 7.217 38.647", "Co -3.852 5.763 40.330", "Si -5.778 4.417 40.329", "Si -5.775 7.059 40.430", "Co -1.929 8.495 42.187", "Si -3.858 7.157 42.209", "Si -3.851 9.812 42.200", "Si 3.839 5.427 32.769", "Si -5.785 6.786 32.802", "Si 1.913 2.701 34.737", "Si -3.861 9.495 34.671", "Si -3.865 10.845 36.583", "Si -5.787 6.866 36.732", "Si -0.002 4.258 38.624", "Co 1.922 2.890 38.517", "Si -0.003 1.773 38.647", "Co -0.002 0.319 40.330", "Si 1.921 4.417 40.329", "Si -1.925 1.615 40.430", "Co 1.920 3.050 42.187", "Si -0.008 1.713 42.209", "Si -0.002 4.367 42.200", "Si -0.011 5.427 32.769", "Si 1.914 6.786 32.802", "Si -1.937 2.701 34.737", "Si -0.012 4.051 34.671", "Si -0.015 5.401 36.582", "Si -1.938 1.421 36.732", "Si -3.852 4.258 38.624", "Co -1.927 2.890 38.517", "Si -0.003 7.217 38.647", "Co -0.002 5.763 40.330", "Si -1.928 4.417 40.329", "Si -1.926 7.059 40.430", "Co -1.929 3.050 42.187", "Si -0.008 7.157 42.209", "Si -3.851 4.367 42.200", "Co -0.007 5.763 44.041", "Si -1.934 4.454 44.033", "Si -1.929 7.079 44.030", "Co -1.931 3.039 45.856", "Si -0.009 7.176 45.861", "Si -3.854 4.348 45.863", "Co -0.009 5.762 47.708", "Si -1.936 4.451 47.682", "Si -1.931 7.069 47.681", "Co -1.935 3.035 49.510", "Si -0.013 7.189 49.512", "Si -3.857 4.328 49.501", "Co -0.012 5.755 51.332", "Si -1.937 4.436 51.332", "Si -1.937 7.074 51.332", "Co -1.938 3.033 53.167", "Si -0.013 7.158 53.167", "Si -3.863 4.352 53.167", "Co -0.007 0.319 44.040", "Si 1.915 4.454 44.033", "Si -1.929 1.635 44.030", "Co 1.919 3.039 45.857", "Si -0.008 1.732 45.861", "Si -0.005 4.348 45.863", "Co -0.009 0.318 47.708", "Si 1.913 4.451 47.682", "Si -1.931 1.625 47.681", "Co 1.914 3.035 49.510", "Si -0.013 1.745 49.512", "Si -0.007 4.328 49.501", "Co -0.012 0.311 51.332", "Si 1.913 4.436 51.332", "Si -1.937 1.630 51.332", "Co 1.912 3.033 53.167", "Si -0.013 1.714 53.167", "Si -0.013 4.352 53.167", "Co -3.856 5.763 44.041", "Si -5.784 4.454 44.033", "Si -5.779 7.079 44.030", "Co -1.931 8.483 45.856", "Si -3.858 7.176 45.861", "Si -3.855 9.793 45.863", "Co -3.858 5.762 47.708", "Si -5.786 4.451 47.682", "Si -5.780 7.069 47.681", "Co -1.935 8.480 49.510", "Si -3.863 7.190 49.512", "Si -3.857 9.772 49.501", "Co -3.862 5.755 51.332", "Si -5.787 4.436 51.332", "Si -5.787 7.074 51.332", "Co -1.938 8.477 53.167", "Si -3.863 7.158 53.167", "Si -3.863 9.796 53.167"], "doped": ["Si -1.931 8.171 7.612", "Si -3.855 4.066 7.612", "Si -3.855 5.439 9.520", "Si -1.931 6.798 9.521", "Si -1.931 8.149 11.446", "Si -3.856 4.066 11.440", "Si -3.856 5.414 13.369", "Si -1.931 6.776 13.364", "Si -1.932 8.125 15.292", "Si -3.856 4.042 15.289", "Si -3.857 5.390 17.219", "Si -1.932 6.752 17.212", "Si 1.919 2.726 7.612", "Si -3.855 9.510 7.612", "Si 3.844 5.439 9.521", "Si -5.780 6.798 9.521", "Si 1.919 2.705 11.447", "Si -3.856 9.511 11.441", "Si 3.843 5.414 13.371", "Si -5.781 6.776 13.367", "Si 1.918 2.680 15.296", "Si -3.856 9.487 15.292", "Si 3.843 5.391 17.223", "Si -5.781 6.752 17.218", "Si -1.930 2.726 7.612", "Si -0.006 4.066 7.612", "Si -0.006 5.439 9.521", "Si 1.919 6.798 9.520", "Si -1.931 2.705 11.447", "Si -0.006 4.066 11.441", "Si -0.006 5.414 13.370", "Si 1.919 6.776 13.366", "Si -1.931 2.680 15.296", "Si -0.006 4.042 15.291", "Si -0.007 5.391 17.220", "Si 1.918 6.753 17.218", "H -1.930 7.303 6.395", "H -3.856 4.933 6.395", "H -5.779 7.303 6.396", "H -3.856 10.378 6.396", "H -1.930 1.859 6.395", "H -0.006 4.934 6.395", "Si -1.933 8.101 19.139", "Si -3.857 4.018 19.139", "Si -3.858 5.366 21.068", "Si -1.933 6.727 21.056", "Si -1.935 8.076 22.980", "Si -3.859 3.992 22.988", "Si -3.861 5.339 24.918", "Si -1.937 6.700 24.891", "Si -1.942 8.049 26.809", "Si -3.864 3.958 26.834", "Si -3.869 5.300 28.763", "Si -1.951 6.661 28.703", "Si -1.966 8.013 30.606", "Si -3.898 3.913 30.678", "Si 1.918 2.657 19.149", "Si -3.857 9.464 19.145", "Si 3.842 5.368 21.077", "Si -5.781 6.729 21.072", "Si 1.918 2.634 23.003", "Si -3.857 9.442 23.000", "Si 3.843 5.347 24.935", "Si -5.780 6.708 24.929", "Si 1.921 2.614 26.863", "Si -3.857 9.426 26.863", "Si 3.846 5.336 28.803", "Si -5.767 6.685 28.788", "Si 1.945 2.596 30.719", "Si -3.852 9.434 30.746", "Si -1.932 2.657 19.148", "Si -0.007 4.019 19.142", "Si -0.007 5.367 21.071", "Si 1.918 6.730 21.071", "Si -1.932 2.634 23.002", "Si -0.006 3.995 22.993", "Si -0.007 5.345 24.920", "Si 1.918 6.707 24.927", "Si -1.931 2.611 26.860", "Si -0.005 3.974 26.843", "Si -0.005 5.326 28.767", "Si 1.916 6.693 28.793", "Si -1.936 2.606 30.728", "Si 0.021 3.926 30.667", "Si -3.927 5.277 32.590", "Si -1.942 6.495 32.387", "Si -1.925 8.396 34.994", "Si -3.791 4.154 34.663", "Si -3.826 5.500 36.575", "Si -1.907 6.941 36.829", "Si -3.850 9.755 38.615", "Co -1.917 8.406 38.567", "Si -3.843 7.269 38.654", "Co -3.849 5.814 40.336", "Si -5.775 4.477 40.343", "Si -5.775 7.109 40.421", "Co -1.926 8.533 42.196", "Si -3.856 7.199 42.214", "Si -3.849 9.851 42.191", "Si 3.850 5.391 32.684", "Si -5.769 6.754 32.703", "Si 1.921 2.695 34.668", "Si -3.913 9.589 34.682", "Si -3.902 10.927 36.582", "Si -5.787 6.912 36.701", "Si -0.001 4.312 38.593", "Co 1.926 2.933 38.497", "Si -0.006 1.829 38.638", "Co -0.003 0.370 40.323", "Si 1.925 4.454 40.317", "Si -1.924 1.659 40.421", "Co 1.924 3.091 42.184", "Si -0.005 1.753 42.206", "Si 0.001 4.402 42.191", "Si 0.039 5.273 32.573", "Si 1.899 6.733 32.692", "Si -1.951 2.677 34.654", "Si -0.023 4.041 34.587", "Si -0.014 5.436 36.525", "Si -1.965 1.490 36.712", "Si -3.846 4.322 38.615", "Co -1.933 2.943 38.506", "Si -0.001 7.269 38.657", "Co 0.005 5.798 40.321", "Si -1.927 4.461 40.320", "Si -1.920 7.100 40.444", "Co -1.929 3.088 42.181", "Si -0.003 7.191 42.207", "Si -3.848 4.404 42.197", "Co -0.004 5.791 44.036", "Si -1.933 4.483 44.032", "Si -1.926 7.103 44.028", "Co -1.929 3.061 45.853", "Si -0.007 7.197 45.862", "Si -3.853 4.370 45.858", "Co -0.008 5.776 47.707", "Si -1.935 4.465 47.683", "Si -1.930 7.084 47.676", "Co -1.935 3.042 49.509", "Si -0.013 7.198 49.514", "Si -3.856 4.336 49.497", "Co -0.012 5.755 51.332", "Si -1.937 4.436 51.332", "Si -1.937 7.074 51.332", "Co -1.938 3.033 53.167", "Si -0.013 7.158 53.167", "Si -3.863 4.352 53.167", "Co -0.005 0.352 44.036", "Si 1.918 4.483 44.035", "Si -1.928 1.664 44.022", "Co 1.920 3.062 45.856", "Si -0.006 1.754 45.862", "Si -0.003 4.371 45.858", "Co -0.008 0.332 47.706", "Si 1.914 4.467 47.684", "Si -1.930 1.639 47.676", "Co 1.915 3.042 49.509", "Si -0.013 1.753 49.514", "Si -0.007 4.335 49.498", "Co -0.012 0.311 51.332", "Si 1.913 4.436 51.332", "Si -1.937 1.630 51.332", "Co 1.912 3.033 53.167", "Si -0.013 1.714 53.167", "Si -0.013 4.352 53.167", "Co -3.854 5.794 44.041", "Si -5.782 4.491 44.039", "Si -5.777 7.112 44.023", "Co -1.930 8.506 45.853", "Si -3.857 7.200 45.863", "Si -3.853 9.818 45.857", "Co -3.856 5.776 47.706", "Si -5.785 4.465 47.684", "Si -5.779 7.082 47.677", "Co -1.935 8.486 49.509", "Si -3.863 7.196 49.515", "Si -3.856 9.779 49.496", "Co -3.862 5.755 51.332", "Si -5.787 4.436 51.332", "Si -5.787 7.074 51.332", "Co -1.938 8.477 53.167", "Si -3.863 7.158 53.167", "Si -3.863 9.796 53.167", "O -1.920 7.341 33.765"]}, "notes_on_the_results": {"warnings": ["HSE06 puts another of the sites 0.08 eV under r²SCAN's lowest, which the main values keep."]}, "run_times": ["r²SCAN relaxation in our DFT code, 41 runs (183 to 366 atoms): 172 to 956 s each on 16 vCPUs (AMD EPYC).", "search of the dopant's sites with the learned potential PET-MAD (183 atoms): 968 s on 16 vCPUs (AMD EPYC).", "r²SCAN single point in our DFT code, 23 runs (2 to 184 atoms): 3 to 1,207 s each on 16 vCPUs (AMD EPYC).", "HSE06 single point in our DFT code, 10 runs (183 to 184 atoms): 327 to 503 s each on 32 vCPUs (AMD EPYC).", "r²SCAN relaxation in our DFT code, 3 runs (367 atoms): 423 to 780 s each on 32 vCPUs (AMD EPYC).", "r²SCAN single point in our DFT code, 4 runs (366 to 367 atoms): 238 to 834 s each on 32 vCPUs (AMD EPYC, Intel Xeon).", "r²SCAN band edges of a bulk crystal in our DFT code, 2 runs (2 atoms): 5 s each on 16 vCPUs (AMD EPYC).", "HSE06 band edges of a bulk crystal in our DFT code (2 atoms): 7 s on 16 vCPUs (AMD EPYC)."]}